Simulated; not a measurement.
{"formula": "LaHfNbO6", "space_group": "P-31c", "property": "Bader charges", "method": {"name": "r²SCAN, with Bader's analysis of the density", "program": "our DFT code", "known_error": "In our tests on over 100 crystals, our DFT code's and VASP's mean charges of an element differed by 0.01 e in the median, and by about 0.3 e at most, in perchlorates, where our DFT code's match a calculation with all the electrons."}, "notes": ["A Bader charge is not an oxidation state: in a salt it's usually smaller, and in an alloy it also counts how the atoms share the space.", "Our own script averages the atoms' charges, and gives any maximum of the density on a bond between two like atoms of a non-metal or metalloid to those atoms.", "The values leave out spin–orbit coupling.", "The remaining notes are on the crystal's structure and ground state.", "In a wide-gap oxide of Ti, V, Nb, Ta, Mo or W, the gap in r²SCAN is typically 0 to 15% below the measured edge of absorption, by our tests."], "structure": {"cell": {"a": 5.392, "c": 10.233}, "sites": [["La", "2b", 0, 0, 0], ["Hf", "2c", "1/3", "2/3", 0.25], ["Nb", "2d", "2/3", "1/3", 0.25], ["O", "12i", 0.0117, 0.3742, 0.6424]], "relaxed_in": "r²SCAN", "starting_structure": "a calculated one from the Alexandria database"}, "values": {"mean_charges_e": {"La": 2.3, "Hf": 2.69, "Nb": 2.87, "O": -1.31}, "mean_basin_volumes_Å3": {"La": 19.4, "Hf": 10.0, "Nb": 8.9, "O": 15.1}}, "ground_state": {"method": "r²SCAN", "program": "our DFT code", "energy_above_hull_meV_per_atom": 69, "magnetic_order": "none"}, "run_times": {"this_property": ["Our DFT code, r²SCAN single point with Bader charges (18 atoms, 196 k-points): 28 s on 4 vCPUs (AMD EPYC)."]}}